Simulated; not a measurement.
{"formula": "Mg4TeSe2S", "space_group": "P-4m2", "property": "vacancy", "of": {"defect": "Se vacancy", "charge": 0}, "method": {"name": "r²SCAN+rVV10 supercell, relaxed in a fixed cell", "program": "dft", "known_error": "In 25 pure metals the vacancy's energy was 0.3 eV from the measured one on average and up to 1.1 eV off, and five vacancies other than O's in compounds with a gap were 0.2 to 1.1 eV too low; no alloy or metallic compound was checked, and of magnetic compounds only two oxides, whose O vacancies were 0.3 and 0.9 eV too high."}, "notes": ["It is in a supercell of 64 atoms that repeats every 12.0 Å.", "In the compound the chemical potential of Se is at most its element's, and wherever it is lower, the vacancy costs less by as much.", "Only the neutral defect was calculated, though in a crystal with a gap a charged one may cost less.", "The values leave out spin–orbit coupling.", "The remaining notes are on the crystal's structure and ground state.", "The gap in r²SCAN+rVV10 is typically 20 to 30% too narrow, by our tests."], "structure": {"cell": {"a": 4.259, "c": 11.794}, "sites": [["Mg", "2g", 0, 0.5, 0.1467], ["Mg", "2g", 0, 0.5, 0.6077], ["Te", "1a", 0, 0, 0], ["Se", "2f", 0.5, 0.5, 0.2702], ["S", "1d", 0, 0, 0.5]], "relaxed_in": "r²SCAN+rVV10", "starting_structure": "a calculated one, made by putting other elements into a structure from the Materials Project or the Crystallography Open Database and relaxing it with the learned potential PET-OMat"}, "values": {"formation_energy_with_its_atom_put_in_its_element_eV": 4.54, "the_same_with_no_atom_moved_eV": 4.9, "element_as": "trigonal Se (space group P3_121)", "change_of_net_moment_muB": 0.0}, "ground_state": {"method": "r²SCAN+rVV10", "program": "dft", "energy_above_hull_meV_per_atom": 48, "magnetic_order": "none"}, "notes_on_the_results": {"notes": ["Relaxing moves the nearest atoms: 4 Mg by 0.24 to 0.34 Å inwards.", "The crystal's gap in r²SCAN+rVV10 is 2.55 eV, and the vacancy leaves no level deep in it, and no free electrons or holes. Its filled levels lie up to about 0.3 eV above the valence band, so any electrons that it frees lie there or lower.", "A learned potential (PET-OMat) gave DFT its first guess, and found no other low minimum by pushing the atoms around this vacancy. From the undistorted crystal, DFT reached the same energy."]}, "run_times": {"this_property": ["The learned potential PET-OMat, relaxations of a supercell with a vacancy (63 atoms, 1 defect position): 33 s on 16 vCPUs (AMD EPYC).", "r²SCAN+rVV10 relaxation in a fixed cell, 3 runs (9 k-points): from 22 s (63 atoms, 4 steps) to 79 s (63 atoms, 5 steps) on 16 vCPUs, summing to 2.2 min.", "r²SCAN+rVV10 single point, 6 runs (63 atoms): from 30 s to 2.5 min (both of those: 9 k-points, spin-polarised) on 16 vCPUs, summing to 6.8 min.", "r²SCAN+rVV10 single point, 2 runs (8 atoms): 12 s (72 k-points) and 15 s (128 k-points) on 4 vCPUs (Intel Xeon).", "Together these used 2.6 vCPU-hours.", "Its runs, timed or not, include those on the perfect crystal, but not any shared ones behind its element's energy."]}}